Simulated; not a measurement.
{"formula": "AuSe3", "space_group": "Pnma", "property": "orbital make-up of the electronic states", "method": {"name": "r²SCAN+rVV10, with Löwdin's projections of the states", "program": "our DFT code", "known_error": "In our tests on 61 crystals, our DFT code and VASP agreed within 0.05 eV on a centre and 1 point on a share nine times in ten, but another choice of orbitals often changes a share by 10 to 60% of itself, and typically moves a centre by 0.1 eV, or by 0.3 for an early metal's d and 0.7 for a metal's p."}, "notes": ["Our DFT code projects the states on free atoms' orbitals, made orthogonal by Löwdin's method, and our own script averages over energy, so counts and shares are approximate.", "A shell's centre is the mean energy of the middle 80% of its filled states, over all its element's atoms, and its marks are the means around their 10% and 90% points. Its count includes its share of the bonds, so a formally empty shell has one too.", "Energies are from the Fermi level, and states are counted down to −12 eV, or −17 for Se 4p. A shell may have gaps between its marks, so its centre is a mean and needn't be a level. Weight in a distant band can pull a mark far out, and the centre too.", "Densities of states are of both spins, and are converged to about 5%, except beside narrow peaks and in dips. Those at the Fermi level are averaged over about 0.1 eV, so beside a steep edge they take in its tail.", "The rest of the states lies in shells that aren't named, such as most elements' outer s, or in no orbital, as between the atoms. Most metals' empty p shells aren't projected on, so their neighbours' counts and shares take in part of that weight.", "These states are calculated without spin–orbit coupling, which would split Au 5d and Se 4p."], "values": {"filled_shells": {"Au 5d": {"electrons_per_atom": 9.4, "centre_eV": -4.86, "lower_mark_eV": -6.6, "upper_mark_eV": -3.2}, "Se 4p": {"electrons_per_atom": 4.2, "centre_eV": -4.05, "lower_mark_eV": -7.5, "upper_mark_eV": -1.5}}, "states_at_the_fermi_level_per_eV_per_atom": 0.43, "mean_states_per_eV_per_atom_in_ranges_from_the_fermi_level": {"−1.5 to 0 eV": 0.21, "−0.3 to 0 eV": 0.31, "0 to 0.3 eV": 0.63, "0 to 1.5 eV": 0.44}, "shares_at_the_fermi_level_percent": {"Se 4p": 73, "Au 5d": 18, "the rest": 9}, "states_at_the_fermi_level_per_eV_per_atom_of_its_element": {"Au 5d": 0.31, "Se 4p": 0.42}}, "structure": {"cell": {"a": 7.456, "b": 7.073, "c": 8.184}, "sites": [["Au", "4c", 0.0806, 0.25, 0.2602], ["Se", "4c", 0.1576, 0.25, 0.8582], ["Se", "8d", 0.171, 0.519, 0.6808]], "relaxed_in": "r²SCAN+rVV10", "starting_structure": "a calculated one from the Alexandria database"}, "ground_state": {"method": "r²SCAN+rVV10", "program": "our DFT code", "energy_above_hull_meV_per_atom": 127, "magnetic_order": "none"}, "notes_on_the_results": {"notes": ["Within 1.5 eV of the Fermi level the density of states, per eV and atom and averaged over about 0.1 eV, is highest (0.64) at +0.20 eV. It stays above half of that from −0.08 to +0.58 eV. Within 1.5 eV of the Fermi level it is lowest (0.032) at −1.05 eV."]}, "run_times": {"this_property": ["Our DFT code, r²SCAN+rVV10 single point with density of states (16 atoms, 5×5×5 k-mesh, 720-point k-mesh for the density of states): 64 s on 16 vCPUs (Intel Xeon)."]}}